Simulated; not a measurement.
{"fragment": "C", "formula": "C", "covered_by": "N*, 16 in the cell, or 13.8 a nm²", "face": "Al₃Sc(111)", "about": "Part of a network of reactions for the thermal atomic layer deposition of Al3Sc on itself. The slab was cut from the crystal at rev-vdW-DF2's lattice (a = 4.094 Å), and is 7.3 Å thick, with its lowest 50% of atoms held and Al and Sc outermost. In rev-vdW-DF2 it had the lowest surface energy of 9 endings of 5 low-index faces that aren't polar, each in its smallest cell, at chemical potentials midway between those of the film's equilibria with its two neighbouring solids. In rev-vdW-DF2's tests of this slab with Cl, CO and an adatom, a finer k-mesh than the energies' moved an energy of adsorption by up to 0.03 eV (2.3%), a wider cell (where the site was the same) by 0.04 eV (2.8%), and more held layers by 0.11 eV (7.6%), where the percentages are of those energies' mean size.", "method": "Plane-wave PAW DFT in our DFT code. rev-vdW-DF2 made the structures and vibrations, from starts that learned potentials proposed, and r²SCAN+rVV10, optB88-vdW and RPBE are single points on those structures. optB88-vdW is close kin to rev-vdW-DF2, so their agreement shows little. RPBE has no dispersion, so it binds large fragments too weakly, to the slab and to each other. A star marks what is adsorbed. Energies are electronic, with no zero-point energy unless they say so. PET-MAD ran with D3 dispersion. The slab is Al48Sc16, with its lowest 32 atoms held, in a cell of 1.16 nm² by 22.5 Å, with a dipole correction. Its k-mesh is 2×2 shifted for structures and 3×3 shifted for energies, which are extrapolated from a Gaussian smearing of 0.2 eV. Each energy had a search for lower electronic states. rev-vdW-DF2's also tested for a magnet, and the other methods have spin only where it found one. In a bond or a structure the slab's atoms are marked (s) and the layer's (l), and z is from the slab's highest atom under the layer alone. Atoms count as bonded within 1.22 times the sum of their covalent radii plus 0.1 Å, and hollows of different stacking aren't told apart. Wavenumbers are with the slab held still, so by the reduced mass the stretch of a bond to one of its atoms is too low, by up to about half where that atom is much the lighter. The layer is held still too, so the stretch of a heavy atom's bond to one of its light atoms can be several times too low. The layer's copies are spectators, and whatever the equation names is added to them. Every structure has that same count, which stay whole on the slab but are arranged anew, and its energy is taken against the layer alone, as its own search arranged it, which needn't be the lowest way. What is added can squeeze the spectators into the rest of a small cell, which can cost more than on a wide face at this coverage. Only a metal atom that is added, bare or in a complex, may bond to spectators, and not if one of its ligands is their like. Any other bond to one counts as another species, and so as another step. Whether such a layer would form, or last at a process's temperature, isn't tested here.", "the_layer_alone_in_rev-vdW-DF2": {"copies_by_their_bonds": {"N to 2 Al and 1 Sc": 8, "N to 3 Al and 2 Sc": 4, "N to 3 Al and 1 Sc": 4}, "copies_under_a_slab_atom": 8, "it_rebuilds_the_face": "It moves atoms of the slab by up to about 1.2 Å."}, "known_errors": ["Against 9 binding energies of H, O and small molecules on Ru, Rh and Ir, derived from measurements, the mean absolute error was 0.33 eV (29% of the mean size) in rev-vdW-DF2, 0.49 (43%) in r²SCAN+rVV10, 0.33 (29%) in optB88-vdW and 0.29 (25%) in RPBE. In rev-vdW-DF2, all of them were too strong. RPBE's error is mostly that of NH₃ and two alkanes, which it binds too weakly or not at all. In rev-vdW-DF2, 7 differences between them of over 0.2 eV (0.61 on average) were 25% off, and 100% had the right sign. So rev-vdW-DF2 missed our pass mark (0.2 eV and 25%, with differences under 50% off and 85% right in sign). Trends between faces are barely tested. No measured case had a halogen, a precursor or a large ligand, or was on Mo or a compound.", "That check is of clean faces. Among spectators only two values were checked, water's binding among O on Ru and CO's barrier to burning among O on Rh (with 0.44 of a layer, against the measured 0.5), and the mean absolute error was 0.18 eV (20% of the mean size) in rev-vdW-DF2, 0.33 (37%) in r²SCAN+rVV10, 0.18 (21%) in optB88-vdW and 0.27 (30%) in RPBE. These are too few for a pass.", "A lower arrangement may exist. A fragment that is no step's reactant has seldom had such a start.", "Of 161 random states and tops on covered faces, a search twice as long from another seed found one lower by over 0.1 eV for 29 (18%), by 1.12 eV at most, and only a higher one for 25. It found one for 1 of the 2 that had none.", "In 14 random cases with no spin in the narrower cells, VASP's r²SCAN+rVV10 gave the saddles' heights over their two ends within 0.008 eV of this program's on average (1.0% of their mean size), and 0.04 eV at worst."], "search": "The learned potential PET-MAD relaxed 60 starts, and then 48 changes to the lowest. One more had DFT's state on the clean face, held while the spectators settled. Some were set aside, as two spectators came within bonding distance (22 starts); one of the slab's atoms left its site (16 starts); it bonded to a spectator (14 starts). Another learned potential relaxed the lowest again. DFT relaxed 4 of the proposed structures.", "reaction": "CH4(g) → C* + 2 H2(g)", "its_energy_eV": {"covered": {"rev-vdW-DF2": 2.74, "r²SCAN+rVV10": 2.89, "optB88-vdW": 2.56, "RPBE": 3.02, "range": "0.46 eV, 16% of their mean size (0.33 eV without RPBE)", "signs": "agree"}, "clean": {"rev-vdW-DF2": 1.32, "r²SCAN+rVV10": 1.51, "optB88-vdW": 1.24, "RPBE": 1.84}}, "rise_from_the_clean_face_eV": {"rev-vdW-DF2": 1.41, "r²SCAN+rVV10": 1.39, "optB88-vdW": 1.32, "RPBE": 1.18, "range": "0.23 eV, 17% of their mean size (0.09 eV without RPBE)", "signs": "agree"}, "in_rev-vdW-DF2": {"bonded": "C to 3 Al and 1 Sc", "bonded_on_the_clean_face": "C to 4 Al and 2 Sc", "bonds_to_the_slab_Å": {"C1–Al(s)": [1.97, 1.97, 1.97], "C1–Sc(s)": [2.26]}, "bader_charge_e": -2.77, "work_function_eV": {"the_layer_alone": 4.39, "with_it": 4.9}, "wavenumbers_cm-1": "481 600 643", "to_the_nearest_spectators_Å": ["C1–N(l) 3.16", "C1–N(l) 3.16", "C1–N(l) 3.17"], "structure_Å": "C1 0.00 0.00 -0.39; Sc(s) 0.00 0.15 -2.65; Al(s) 0.00 -1.73 0.55; Al(s) -1.65 0.83 0.28; Al(s) 1.65 0.83 0.28; N(l) -1.63 2.62 0.29; N(l) 1.63 2.62 0.30; N(l) 1.58 -2.56 0.61"}, "doubts": ["Some of these results are doubtful; see the notes after them."], "notes_on_the_results": {"doubts": ["C*, with the layer, moves an atom of the slab by about 1.72 Å, so it doesn't simply lie on the face as that was cut.", "C* has an atom of C sunk below the slab's outer ones. Sites under a face weren't sought, so another face's or fragment's may have been missed.", "In rev-vdW-DF2 3 of 4 starts of C* didn't stay as they were. The lowest of those moved an atom of the surface by 2.0 Å, 1.15 eV below the given state, which may be short-lived.", "C* on the clean face has an atom of C sunk below the slab's outer ones, and lies 0.60 eV in rev-vdW-DF2 under its lowest pose without that. Sites under a face weren't sought, so another face's or fragment's may have been missed.", "The layer itself may not last. In rev-vdW-DF2 a structure of it in which one of the slab's atoms left its site lay 0.34 eV lower, and was set aside."]}, "run_times": ["a search for a fragment's layers with the learned potential PET-MAD (84 atoms): 2,096 s on 16 vCPUs (AMD EPYC).", "anneals by molecular dynamics, and relaxations with a learned potential, and not DFT (80 atoms): 84 s on one shared H100.", "relaxations with a learned potential, and not DFT, 2 runs (80 to 81 atoms): 1 to 2 s each on one shared H100.", "rev-vdW-DF2 relaxation of a slab in our DFT code, 8 runs (80 to 81 atoms): 44 to 147 s each on 16 vCPUs (AMD EPYC, Intel Xeon).", "rev-vdW-DF2 single point on a slab in our DFT code, with a search for lower electronic states, 3 runs (80 to 81 atoms): 21 to 321 s each on 16 vCPUs (AMD EPYC, Intel Xeon).", "a search for a fragment's poses with the learned potential PET-MAD (65 atoms): 92 s on 16 vCPUs (AMD EPYC).", "a search for a fragment's poses among spectators with the learned potential PET-MAD (81 atoms): 294 s on 16 vCPUs (AMD EPYC).", "a search for spectators' places around a held fragment with the learned potential PET-MAD (81 atoms): 263 s on 16 vCPUs (AMD EPYC).", "r²SCAN+rVV10 single point on a slab in our DFT code, with a search for lower electronic states, 2 runs (80 to 81 atoms): 118 to 146 s each on 16 vCPUs (AMD EPYC, Intel Xeon).", "optB88-vdW single point on a slab in our DFT code, with a search for lower electronic states, 2 runs (80 to 81 atoms): 31 to 38 s each on 16 vCPUs (AMD EPYC).", "RPBE single point on a slab in our DFT code, with a search for lower electronic states, 2 runs (80 to 81 atoms): 31 to 36 s each on 16 vCPUs (AMD EPYC, Intel Xeon).", "rev-vdW-DF2 force constants of an adsorbate by finite differences in our DFT code (81 atoms): 190 s on 16 vCPUs (Intel Xeon)."]}